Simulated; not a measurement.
{"formula": "Cs6NbP4", "space_group": "P6_3mc", "property": "electric field gradients and quadrupole couplings", "method": {"name": "r²SCAN+rVV10", "program": "dft", "known_error": "In our tests on 74 crystals, none a known magnet or with a U, 83 quadrupole couplings lay typically 10% from the measured ones, but small ones can be far off, and in four salts with nearly degenerate d orbitals Fe's Mössbauer splittings were mostly 1.6 to 3 times too large."}, "notes": ["The gradients are for atoms at rest. Vzz is the tensor's principal value of largest size. A coupling is the size of eQVzz/h, for the isotope's tabulated quadrupole moment Q (Stone, IAEA, INDC(NDS)-0833, 2021). A site's number counts its element's sites in the structure's order.", "The gradients are those of the magnetic state, whose order, uneven filling of the orbitals or slight distortion can give a site a gradient or an asymmetry that the structure's symmetry forbids. Where it makes a site's atoms differ, the largest is given. An NQR line leaves out the hyperfine field of that order, which would split it."], "caution": "The crystal's structure or ground state is in some doubt; see the notes after the results.", "structure": {"cell": {"a": 10.773, "c": 8.72}, "sites": [["Cs", "6c", 0.1441, 0.8559, 0], ["Cs", "6c", 0.4634, 0.5366, 0.3096], ["Nb", "2b", "1/3", "2/3", 0.7092], ["P", "2b", "1/3", "2/3", 0.9823], ["P", "6c", 0.2107, 0.7893, 0.6231]], "relaxed_in": "r²SCAN+rVV10", "starting_structure": "a calculated one from the Alexandria database"}, "values": {"sites": {"Cs1": {"Vzz_1e21_V_per_m2": 8.67, "asymmetry": 0.14, "isotope": "133Cs", "quadrupole_coupling_size_MHz": 0.719, "highest_NQR_line_MHz": 0.154}, "Cs2": {"Vzz_1e21_V_per_m2": -14.0, "asymmetry": 0.43, "isotope": "133Cs", "quadrupole_coupling_size_MHz": 1.16, "highest_NQR_line_MHz": 0.244}, "Nb": {"Vzz_1e21_V_per_m2": 0.71, "asymmetry": 0.0, "Vzz_axis": "along c (towards a neighbouring P)", "isotope": "93Nb", "quadrupole_coupling_size_MHz": 5.5, "highest_NQR_line_MHz": 0.917}, "P1": {"Vzz_1e21_V_per_m2": -4.69, "asymmetry": 0.0}, "P2": {"Vzz_1e21_V_per_m2": -4.52, "asymmetry": 0.19}}}, "ground_state": {"method": "r²SCAN+rVV10", "program": "dft", "energy_above_hull_meV_per_atom": 0, "magnetic_order": "ferromagnetic", "kind_of_order_is_decided_in_this_method": false}, "notes_on_the_results": {"notes": ["By Löwdin's projections, Nb's d orbitals hold 4.00 electrons, and dxy + dx²−y² − (dxz + dyz)/2 − dz² is −0.01, with z along the axis of Vzz. These counts move charge from anions to cations, so they compare only between sites with like neighbours, and to about 0.03 electron. A positive imbalance makes Vzz more positive, but uneven p orbitals, which aren't counted, often outweigh it.", "At Cs1, Cs2, P1 and P2, a coarser mesh of k-points may change the gradient by up to a quarter, or by 0.04 × 10²¹ V/m² where it is small.", "The remaining notes are on the crystal's structure and ground state.", "The magnetic order is undecided, since a rougher run with opposed spins, which are slight within the atomic spheres, ended near or below parallel spins and wasn't followed up. DFT often gives a metal weak moments that the real one lacks, so this one's may not be real.", "The ground state's Fermi level lies about 0.4 eV below a gap of about 0.7 eV, with 2 holes between them for every 22 atoms."]}, "run_times": {"this_property": ["r²SCAN+rVV10 single point with electric field gradients, 2 runs (22 atoms, spin-polarised): 2.5 min (288 k-points) and 2.6 min (150 k-points) on 16 vCPUs.", "r²SCAN+rVV10 single point (22 atoms, 150 k-points, spin-polarised): 3.1 min on 16 vCPUs (Intel Xeon).", "Together these used 2.2 vCPU-hours."]}}